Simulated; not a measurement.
{"formula": "Sr2ScGaSe5", "space_group": "Cmc2_1", "property": "band gap", "method": {"name": "HSE06, without phonons or spin–orbit coupling, but for the values that name the coupling", "program": "dft", "known_error": "In our tests on 150 semiconductors to which it gave 1 to 4 eV, HSE06 missed the measured gap by 0.3 eV on average, and was up to about 1 eV too narrow in ionic ones."}, "notes": ["The change that spin–orbit coupling makes to the gap is from HSE06 made self-consistent with it.", "In our tests on 16 gaps under 4 eV, HSE06 with the coupling was 0.2 eV narrower than measured on average, and it can be 1 eV narrower in an ionic crystal."], "structure": {"cell": {"a": 4.007, "b": 18.112, "c": 12.685}, "sites": [["Sr", "4a", 0, 0.119, 0], ["Sr", "4a", 0, 0.1292, 0.3636], ["Sc", "4a", 0, 0.2091, 0.6585], ["Ga", "4a", 0, 0.4404, 0.2501], ["Se", "4a", 0, 0.0491, 0.6397], ["Se", "4a", 0, 0.2924, 0.0183], ["Se", "4a", 0, 0.3112, 0.3098], ["Se", "4a", 0, 0.3522, 0.679], ["Se", "4a", 0, 0.4982, 0.9126]], "relaxed_in": "r²SCAN+rVV10", "starting_structure": "a calculated one from the Alexandria database"}, "values": {"band_gap_eV": 2.23, "gap_type": "direct", "valence_top_at": "Γ", "conduction_bottom_at": "Γ", "least_direct_gap_eV": 2.23, "band_gap_with_spin_orbit_eV": 2.1, "least_direct_gap_with_spin_orbit_eV": 2.1}, "ground_state": {"method": "r²SCAN+rVV10", "program": "dft", "energy_above_hull_meV_per_atom": 8, "band_gap_eV": 1.72, "magnetic_order": "none"}, "run_times": {"this_property": ["HSE06 single point with band energies, 2 runs (18 atoms, bands at 2 k-points): 24 s (10 k-points) and 36 s (20 k-points) on 16 vCPUs (AMD EPYC).", "r²SCAN+SOC single point with band energies (18 atoms, 20 k-points, with a search for the band edges over many further k-points): 25 s on 16 vCPUs (AMD EPYC).", "HSE06+SOC single point (18 atoms, 10 k-points): 74 s on 32 vCPUs (AMD EPYC).", "r²SCAN single point, 2 runs (18 atoms): 26 s (20 k-points) and 63 s (80 k-points) on 4 vCPUs (AMD EPYC).", "r²SCAN single point with band energies (18 atoms, 20 k-points, bands at 48 k-points): 20 s on 16 vCPUs (AMD EPYC).", "r²SCAN single point with band energies, 2 runs (18 atoms, 20 k-points): 26 s (bands at 4 k-points) and 33 s (bands at 8 k-points) on 4 vCPUs (AMD EPYC).", "Together these used 77 vCPU-minutes."]}}